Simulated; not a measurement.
{"formula": "AlB2", "space_group": "P6/mmm", "property": "relaxed structure and formation energy", "method": {"name": "r²SCAN", "program": "dft", "known_error": "On alloys and other crystals with few anions or none in our tests, it missed measured formation enthalpies by 0.05 eV per atom and volumes by 1.5% on average."}, "notes": ["A learned potential took the relaxation's first steps, and DFT finished it. No distortion of lower symmetry was looked for, except any that an order of spins or orbitals brings, so the crystal may be unstable against one.", "The hull is built from a list of measured and predicted phases of these elements, in the same method. Most of those were relaxed by a learned potential and then loosely by DFT, which in a few left the potential's cell as it was.", "The states at the Fermi level are averaged over about 0.1 eV.", "The formation energy is relative to fcc Al and α-rhombohedral B.", "Our list of phases has no other structure of this formula, so none was compared."], "structure": {"cell": {"a": 2.993, "c": 3.269}, "sites": [["Al", "1a", 0, 0, 0], ["B", "2d", "1/3", "2/3", 0.5]], "relaxed_in": "r²SCAN", "before_relaxation": {"source": "a calculated one from the Materials Project", "space_group": "P6/mmm", "cell": {"a": 2.991, "c": 3.263}, "sites": [["Al", "1a", 0, 0, 0], ["B", "2d", "1/3", "2/3", 0.5]]}}, "values": {"formation_energy_eV_per_atom": -0.045, "energy_above_hull_meV_per_atom": 18, "cohesive_energy_eV_per_atom": 5.37, "band_gap_eV": 0.0, "states_at_fermi_level_per_eV_per_atom": 0.12, "unenhanced_sommerfeld_coefficient_mJ_per_K2_per_mol_of_atoms": 0.27, "density_g_per_cm3": 3.18, "volume_Å3_per_atom": 8.45, "magnetic_order": "none", "dimensions_of_bonding": 3, "is_polar": false, "nearest_neighbours_Å": {"B–B": 1.73, "Al–B": 2.38}, "neighbours": {"Al": "12 B at 2.38 Å", "B": "3 B at 1.73 Å and 6 Al at 2.38 Å"}, "shortest_distances_of_other_pairs_Å": {"Al–Al": 2.99}, "lowest_mixture_of_other_formulas": [{"formula": "Al23B50", "space_group": "P-1", "share_of_atoms": 0.973, "formation_energy_eV_per_atom": -0.065, "structure_is_from": "the Materials Project"}, {"formula": "Al", "share_of_atoms": 0.027}], "energy_above_that_mixture_meV_per_atom": 18}, "measured": ["The measured highest Raman-active phonon that isn't an LO mode is 980 cm⁻¹, by Raman scattering (quoted by Blumberg et al., arXiv:0710.2801, 2007).", "Measured: density 3.17 g/cm³ (hexagonal, X-ray density).", "Measured: density 3.19 g/cm³ (298 K).", "Measured: density 3.17 g/cm³ (hexagonal, X-ray).", "Measured: formation enthalpy -16 kcal/mol, or -0.231 eV/atom (298 K).", "Measured: formation enthalpy -67 kJ/mol (hexagonal)."], "notes_on_the_results": {"notes": ["The relaxed crystal is itself among the listed phases, one from the Materials Project, and the Materials Project or the COD lists a sample in its space group.", "No moments survive from a start with parallel spins."]}, "run_times": {"relaxation_and_ground_state": ["r²SCAN single point, 3 runs (3 atoms): from 1 s (1,584 k-points, light settings) to 2 s (1,584 k-points, spin-polarised, light settings) on 4 vCPUs (AMD EPYC), summing to 5 s.", "r²SCAN relaxation, 2 runs (3 atoms): 4 s (1,764 k-points, 5 steps) and 11 s (9,680 k-points, 6 steps) on 4 vCPUs (AMD EPYC).", "r²SCAN single point with band energies (3 atoms, 2,028 k-points, bands at 580 k-points): 3 s on 4 vCPUs (AMD EPYC).", "Together these used 92 vCPU-seconds."]}}